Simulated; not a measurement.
{"formula": "PrRu4P12", "space_group": "Im-3", "property": "the elastic constants, and the bulk, shear and Young's moduli", "method": {"name": "small strains, starting from the crystal as relaxed in vdW-DF-cx", "program": "VASP 6.6.1", "run_in": "vdW-DF-cx", "as_run": ["VASP strained the relaxed crystal, in vdW-DF-cx."], "in_general": "The cell is strained slightly along each independent direction, its atoms are relaxed, and the elastic constants are read from the stresses, in the ground state's own method and magnetic order. The moduli are Hill's means for a dense polycrystal at 0 K. They say how a perfect crystal gives at first, and nothing of when it yields or breaks. Our DFT code, VASP or ABINIT gives the forces and stresses, and our own scripts fit the constants to them. Outside our DFT code they also relax the atoms, and they correct VASP's stress for its cutoff.", "caveats": ["Our PAW files hold the 4f electrons of Pr in the core, as those of a trivalent ion, so its 4f moments and levels are left out unless a method treats that shell by name."]}, "notes": ["VASP strained the relaxed crystal, in vdW-DF-cx."], "structure": {"cell": {"a": 8.054}, "sites": [["Pr", "2a", 0, 0, 0], ["Ru", "8c", 0.25, 0.25, 0.25], ["P", "24g", 0, 0.1445, 0.3574]], "relaxed_in": "vdW-DF-cx", "starting_structure": "a calculated one from the Materials Project"}, "values": {"bulk_modulus_in_GPa": 174, "shear_modulus_in_GPa": 104, "Young's_modulus_in_GPa": 261}, "notes_on_the_results": {"notes": ["Elastic constants in GPa (atoms relaxed under strains of about 2%): C₁₁ = 313, C₁₂ = 105, C₄₄ = 104.", "A polycrystal, by Hill's mean: bulk modulus 174 GPa, shear modulus 104 GPa, Young's modulus 261 GPa, Poisson's ratio 0.25."]}, "run_times": {"this_calculation": ["The learned potential PET-OMat, finite-difference Hessian to precondition DFT's relaxation, 2 runs (17 atoms): 15 to 16 s each on 4 vCPUs (AMD EPYC).", "VASP, vdW-DF-cx relaxation in a fixed cell for the elastic constants, 2 runs (17 atoms, 9×9×9 k-mesh): 14 min (3 steps) and 17 min (4 steps) on 32 vCPUs.", "Together these used 17 vCPU-hours."]}}